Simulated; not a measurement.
{"formula": "Rb2KPbF8", "space_group": "P2/m", "property": "relaxed structure and formation energy", "method": {"name": "r²SCAN", "program": "dft", "known_error": "On oxides and halides in our tests, it missed measured formation enthalpies by 0.07 eV per atom and volumes by 1% on average. Its competing phases and elements may have used any of our builds. Put on one zero, their energies agreed within 0.13 meV per atom in nine of ten, but about one magnetic run in fifty ended in another state."}, "notes": ["A learned potential took the relaxation's first steps, and DFT finished it. No distortion of lower symmetry was looked for, except any that an order of spins or orbitals brings, so the crystal may be unstable against one.", "The values with spin–orbit coupling rest on a further run, with no atom moved and the spins started along c. All the others leave it out. In our tests on four compounds of Pb, formation energies lay 0.12 eV per atom below measured enthalpies on average without the coupling, and 0.03 below with it.", "The hull is built from a list of measured and predicted phases of these elements, in the same method. Most of those were relaxed by a learned potential and then loosely by DFT, which in a few left the potential's cell as it was.", "Without spin–orbit coupling, which lowers free atoms of Tl, Pb, Bi and Po, the cohesive energy is too high.", "A label such as F1 counts that element's sites, in the structure's order.", "The formation energy is relative to bcc Rb, bcc K, fcc Pb and F₂ molecules.", "Our list of phases has no other structure of this formula, so none was compared.", "Where the moments lie on non-metals, the gap in r²SCAN can be far narrower than a hybrid functional's.", "r²SCAN can choose the wrong magnetic order, or give one to a crystal that really has none."], "caution": "Some of these results are doubtful; see the notes after them.", "values": {"formation_energy_eV_per_atom": -2.439, "energy_above_hull_meV_per_atom": 50, "cohesive_energy_eV_per_atom": 3.45, "band_gap_eV": 2.2, "gap_is_direct": false, "least_direct_gap_eV": 2.24, "density_g_per_cm3": 4.02, "volume_Å3_per_atom": 19.59, "magnetic_order": "ferromagnetic", "kind_of_order_is_decided_in_this_method": false, "net_moment_μB_per_formula_unit": 1.0, "formation_energy_with_spin_orbit_eV_per_atom": -2.414, "band_gap_with_spin_orbit_eV": 2.2, "dimensions_of_bonding": 3, "is_polar": false, "nearest_neighbours_Å": {"F–F": 1.97, "Pb–F": 2.07, "K–F": 2.63, "Rb–F": 2.71}, "neighbours": {"Rb": "8 F at 2.71 to 3.19 Å", "K": "8 F (2 at 2.63, 2 at 2.72 and 4 at 2.85 Å)", "Pb": "6 F (2 at 2.07 and 4 at 2.09 Å) [PbF₆ octahedron, angles 83 to 97°]", "F1": "1 F at 1.97 Å, 2 K at 2.63 and 2.72 Å and 2 Rb at 2.85 Å", "F2": "1 Pb at 2.07 Å and 2 Rb at 2.71 Å", "F3": "1 Pb at 2.09 Å, 2 Rb at 2.82 and 3.19 Å and 1 K at 2.85 Å"}, "shortest_distances_of_other_pairs_Å": {"Rb–Rb": 3.94}, "lowest_mixture_of_other_formulas": [{"formula": "Rb2PbF6", "space_group": "P-3m1", "share_of_atoms": 0.75, "formation_energy_eV_per_atom": -2.636, "structure_is_by_analogy": true}, {"formula": "KF2", "space_group": "I4/mmm", "share_of_atoms": 0.25, "formation_energy_eV_per_atom": -2.048, "structure_is_from": "our own calculations"}], "energy_above_that_mixture_meV_per_atom": 50}, "structure": {"cell": {"a": 4.975, "b": 8.099, "c": 5.867, "beta": 95.9}, "sites": [["Rb", "2i", 0, 0.2569, 0], ["K", "1g", 0.5, 0, 0.5], ["Pb", "1h", 0.5, 0.5, 0.5], ["F", "2m", 0.0109, 0, 0.6686], ["F", "2n", 0.125, 0.5, 0.311], ["F", "4o", 0.4213, 0.3066, 0.7207]], "relaxed_in": "r²SCAN", "before_relaxation": {"source": "a calculated one from the Alexandria database", "space_group": "P2/m", "cell": {"a": 5.152, "b": 8.198, "c": 5.91, "beta": 94.79}, "sites": [["Rb", "2i", 0, 0.2587, 0], ["K", "1g", 0.5, 0, 0.5], ["Pb", "1h", 0.5, 0.5, 0.5], ["F", "2m", 0.0016, 0, 0.6699], ["F", "2n", 0.1321, 0.5, 0.3136], ["F", "4o", 0.4184, 0.3072, 0.7227]]}}, "notes_on_the_results": {"notes": ["The lowest orders that were compared lie within 1 meV per magnetic atom of each other, so in this method the crystal would order only below about 10 K, if at all, unless other pairs of spins couple more strongly.", "The magnetic order is undecided, since the lowest states are too close to rank with confidence.", "The band gap is indirect, from the zone-boundary point k = (0.5, 0.5, 0) to the zone-boundary point k = (0, 0, 0.5). Both edges of the gap belong to the minority spin. The least direct gap within one spin lies at the zone-boundary point k = (0, 0.5, 0.5). Here k is in the reciprocal axes of the conventional cell."]}, "run_times": {"relaxation_and_ground_state": ["The learned potential PET-MAD, first guess at the structure, which DFT may not use (12 atoms): 8 s on 4 vCPUs (Intel Xeon).", "r²SCAN single point, 20 runs: from 6 s (12 atoms, 24 k-points, light settings) to 22 s (24 atoms, 16 k-points, spin-polarised, light settings) on 4 vCPUs (Intel Xeon), summing to 5.5 min.", "r²SCAN single point, 3 runs (spin-polarised): from 11 s (12 atoms, 168 k-points) to 25 s (24 atoms, 96 k-points) on 16 vCPUs (Intel Xeon), summing to 47 s.", "r²SCAN relaxation (12 atoms, 40 k-points, spin-polarised, 6 steps): 13 s on 16 vCPUs (Intel Xeon).", "r²SCAN single point (12 atoms, 24 k-points, spin-polarised, light settings): 19 s on 4 vCPUs (Intel Xeon).", "r²SCAN single point with band energies, 3 runs (12 atoms, 192 k-points, spin-polarised): from 16 s (bands at 95 k-points) to 30 s (bands at 35 k-points) on 16 vCPUs (Intel Xeon), summing to 69 s.", "r²SCAN single point with band energies (12 atoms, 24 k-points, bands at 18 k-points, spin-polarised): 15 s on 4 vCPUs (Intel Xeon).", "r²SCAN+SOC single point with band energies (12 atoms, 24 k-points, bands at 18 k-points): 13 s on 16 vCPUs (Intel Xeon).", "Together these used 63 vCPU-minutes."]}}